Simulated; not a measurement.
{"formula": "Bi2SiO5", "space_group": "Cmc2_1", "property": "point defect", "of": {"defect": "Pb on Bi's site"}, "method": {"name": "DD-RSH-CAM supercell at one k-point, with the atoms held where r²SCAN left them after a search in PBEsol, and corrected for its size", "program": "VASP 6.6.1, with our DFT code for the band gap and the permittivities, and pydefect 0.10.1 for the correction", "known_error": "Four deep acceptors' levels were 0.4 to 1.2 eV deeper than measured."}, "notes": ["Charges from +1 to −1 were calculated, in a supercell of 64 atoms whose images lie 9.7 Å apart. There, at one mean-value k-point, away from Γ, VASP relaxed seven defect structures with PBEsol, and then, with r²SCAN, the best at each charge that the defect held. A relaxation stops, often at its first step in the second functional, once it is predicted to gain under 4 meV more in the first or 8 meV in the second, and that gain is counted. One that runs out of steps may have up to 50 meV left. The size correction (after Kumagai and Oba) uses a static permittivity of 16 to 46 by axis.", "VASP then ran DD-RSH-CAM on four of the defect's structures and on the perfect cell, with the atoms held. Those are the states that were stable in r²SCAN or might become so, and the hybrid hasn't tested any other charge. The valence-band top is the perfect cell's highest level, moved by r²SCAN's step from its k-point to the true top, and the gap of 4.9 eV is DD-RSH-CAM's by our DFT code. These values leave out spin–orbit coupling, which narrows the ground state's gap by 0.35 eV. DD-RSH-CAM's share of exact exchange falls from 100% at short range to 22% at long range, which is the inverse of the crystal's electronic permittivity, and is half way between at 0.4 Å.", "Spin–orbit coupling is left out, and could move a level in the 6p shell of Pb by half an eV or more, though hardly one in its 6s shell.", "Only the nearest neighbours are listed, so longer bonds may be left out.", "In our tests on nine oxides of Zn, Cd or main-group metals, DD-RSH-CAM's gap was always wider than the measured one, by 0.7 eV on average. So this gap may be too wide, and levels may lie nearer one edge or both than is given.", "The remaining notes are on the crystal's structure and ground state.", "With spin–orbit coupling a gap in r²SCAN is usually too narrow, so it needn't be nearer the real one than the gap without."], "caution": "Some of these results are doubtful; see the notes after them.", "values": {"host_band_gap_eV": 4.92, "stable_charges": [1, -1], "transition_levels": [{"charges": "+1/-1", "above_valence_band_eV": 1.59, "below_conduction_band_eV": 3.33}]}, "structure": {"cell": {"a": 15.236, "b": 5.49, "c": 5.34}, "sites": [["Bi", "8b", 0.1654, 0.2186, 0], ["Si", "4a", 0, 0.3223, 0.4382], ["O", "4a", 0, 0.4777, 0.7036], ["O", "8b", 0.0909, 0.1741, 0.4179], ["O", "8b", 0.2512, 0.4864, 0.2248]], "relaxed_in": "r²SCAN", "starting_structure": "a calculated one from the Materials Project"}, "ground_state": {"method": "r²SCAN", "program": "our DFT code", "energy_above_hull_meV_per_atom": 11, "magnetic_order": "none"}, "notes_on_the_results": {"notes": ["As the Fermi level rises through the gap, the defect's charge goes from +1 to −1. (+1/−1) lies 1.59 eV above the valence-band top and 3.33 eV below the conduction-band bottom. It takes more than one electron at once (negative U), and there the charge 0 lies 0.10 eV higher.", "Counting from the valence-band top, the study from r²SCAN's energies, in HSE06's gap of 4.0 eV, has (+1/0) unsettled at 0.99 eV; (0/−1) at 1.10 eV. That puts (0/−1) 2.92 eV below HSE06's conduction-band bottom. That study's energy at a charge of 0 isn't plain r²SCAN's, whose self-interaction tends to spread a carrier. The trapped hole's energy is taken from its orbital, as calculated in the same structure without that carrier.", "At a charge of −1, it has 6 O at 2.38 to 2.65 Å, where Bi had 6 O at 2.16 to 2.55 Å. At a charge of +1, it has 6 O at 2.14 to 2.36 Å, where Bi had 6 O at 2.16 to 2.55 Å.", "At a charge of +1, DD-RSH-CAM leaves a force of 1.0 eV/Å, net of any in the perfect cell, on an atom, so that state might gain up to some tenths of an eV by relaxing. With self-interaction taken out, the study in r²SCAN traps a hole 1.10 eV from the valence-band top, at a charge of 0. Methods can differ by half an eV or more on such a carrier, even on one structure.", "The remaining notes are on the crystal's structure and ground state.", "Without spin–orbit coupling, a wide gap in r²SCAN of an oxide of Bi is typically within about 10% of the measured edge of absorption."]}, "run_times": {"this_property": ["Our DFT code, r²SCAN DFPT permittivity and Born charges with their ground state (16 atoms, 36 k-points, 36-point k-mesh for the density and further k-points of its own for the field's response): 14 s on 16 vCPUs (AMD EPYC).", "Our DFT code, RPA@r²SCAN dielectric matrix at one q-point with its ground state (16 atoms, 4 k-points, 932 empty bands, 150 eV screening cutoff): 20 s on 16 vCPUs (AMD EPYC).", "Our DFT code, DD-RSH-CAM single point (16 atoms, 24 k-points): 34 s on 16 vCPUs (AMD EPYC).", "Our DFT code, HSE06 single point (16 atoms, 24 k-points): 20 s on 16 vCPUs (AMD EPYC).", "Our DFT code, r²SCAN single point with band energies (16 atoms, 100 k-points, bands at 4 k-points): 19 s on 4 vCPUs (AMD EPYC).", "Our DFT code, r²SCAN DFPT Γ-point phonons, permittivity and Born charges with their ground state (16 atoms, 36 k-points, 36-point k-mesh for the density and further k-points of its own for the field's response): 72 s on 4 vCPUs (AMD EPYC 9R05).", "Our DFT code, r²SCAN DFPT Γ-point phonons with their ground state (16 atoms, 200 k-points): 54 s on 16 vCPUs (AMD EPYC).", "pydefect, finite-size charge corrections, 15 runs: 2 to 5 s each on 4 vCPUs, summing to 40 s.", "Its runs, timed or not, include those on the perfect crystal, and the semilocal search for the defect's structures."]}}